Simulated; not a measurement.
{"formula": "CaCu3Mn3RuO12", "space_group": "R-3", "property": "magnetic ground state among collinear orders", "method": {"name": "r²SCAN+U (U = 3 eV on Cu and 1.7 eV on Mn)", "program": "dft", "known_error": "On oxides and halides with a U in our tests, it told rightly whether a magnet has a net moment or is an antiferromagnet in 158 of 184, missed measured ordered moments by 0.3 μB on average, and gave an order to 10 of 11 that really have none. Its competing phases and elements may have used any of our builds. Put on one zero, their energies agreed within 0.13 meV per atom in nine of ten, but about one magnetic run in fifty ended in another state."}, "notes": ["The moments are spins alone, and a site's is that within a sphere whose radius is about 0.4 of its atom's shortest bond. That holds only a third to three quarters of a 4d or 5d ion's spin.", "A label such as O1 counts that element's sites, in the structure's order.", "Moments that are too large can reverse the polarisation's sign, as they do in iron."], "caution": "Some of these results are doubtful; see the notes after them.", "structure": {"cell": {"a": 10.331, "c": 6.317}, "sites": [["Ca", "3a", 0, 0, 0], ["Cu", "9e", 0.5, 0, 0], ["Mn", "9d", 0.5, 0, 0.5], ["Ru", "3b", 0, 0, 0.5], ["O", "18f", 0.0189, 0.1617, 0.6801], ["O", "18f", 0.0412, 0.2622, 0.082]], "relaxed_in": "r²SCAN+U (U = 3 eV on Cu and 1.7 eV on Mn)", "starting_structure": "a calculated one from the Materials Project"}, "values": {"magnetic_order": "ferrimagnetic", "kind_of_order_is_decided_in_this_method": true, "net_moment_μB_per_formula_unit": 9.64, "magnetisation_T": 0.58, "site_moments_μB": {"Cu": -0.62, "Mn": 2.9, "Ru": 1.32, "O1": 0.03, "O2": -0.07}, "spin_polarisation_at_fermi_level_percent": -14, "list_of_orders": [{"order": "parallel spins on Mn and Ru with Cu opposed", "energy_meV_per_magnetic_atom": -6.2}, {"order": "spins opposed in 2/3 of the Mn–Mn pairs at 3.65 Å and 1/3 of the Mn–Ru pairs at 3.65 Å", "energy_meV_per_magnetic_atom": -0.3}, {"order": "Mn opposed to Ru (spins opposed in none of the Mn–Mn pairs at 3.65 Å and all of the Mn–Ru pairs at 3.65 Å)", "energy_meV_per_magnetic_atom": 0}, {"order": "Mn opposed to Ru (spins opposed in none of the Mn–Mn pairs at 3.65 Å and all of the Mn–Ru pairs at 3.65 Å) with other moments on Cu", "energy_meV_per_magnetic_atom": 1.0}, {"order": "Mn opposed to Ru (spins opposed in none of the Mn–Mn pairs at 3.65 Å and all of the Mn–Ru pairs at 3.65 Å) with the moments on Cu reversed", "energy_meV_per_magnetic_atom": 4.0}, {"order": "spins opposed in all of the Mn–Mn pairs at 3.65 Å and all of the Mn–Ru pairs at 3.65 Å", "energy_meV_per_magnetic_atom": 9.5}]}, "ground_state": {"method": "r²SCAN+U", "program": "dft", "energy_above_hull_meV_per_atom": 15}, "notes_on_the_results": {"notes": ["By their coarse meshes of k-points, the list's energies can be several meV off.", "The polarisation is averaged over about 0.1 eV, and is negative since it favours the minority spin.", "Spins are opposed in all of the Cu–Mn pairs at 3.16 Å and in all of the Cu–Ru pairs at 3.16 Å. The pairs that O bridges at over 140° are Mn–O–Mn at 3.65 Å (141°), all parallel; and Mn–O–Ru at 3.65 Å (141°), all parallel.", "This is the lowest state found from 27 collinear starts. The list's distances and energies, per Cu or Mn or Ru atom, are from rougher runs with fewer k-points, on the structure relaxed from parallel spins. With the full k-points, and relaxed only where that promised a gain, the best other state whose large spins aren't parallel, with Mn opposed to Ru, lies 6.5 meV per Cu or Mn or Ru atom higher. The list leaves out further states, from +5.7 up.", "The electrons with a U may settle in several states, and this is the lowest that a search found in this cell.", "It isn't a half-metal: the minority spin has a gap of 0.75 eV, but the Fermi level lies 0.17 eV above it.", "The crystal comes out as a metal with its U, which suits insulators: a U favours moments, and an order of charges or orbitals that would open a gap can be missed.", "The ground state leaves out spin–orbit coupling, which is strong on Ru, and can change or remove the moments, and with them the order and any gap."]}}